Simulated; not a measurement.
{"material": "amorphous SiO₂/largely crystalline HfO₂ with an oxide layer of 75% Ca and 25% Ti", "family": "dipole layers between amorphous silica and largely crystalline hafnia", "design": {"dopant": "Ti", "codopant": "Ca", "share": 75}, "added_cations_1e14_per_cm2": {"Ca": 5.44, "Ti": 1.81}, "method": "Learned potentials made this structure. NEP89 quenched the two films, and PET-MAD relaxed them, and then, with every mass set to 25 u, melted the middle of the stack at 5000 K, held it at 3200 K for 4.5 ps, cooled it to 1400 K in 9 ps and then to 100 K, and relaxed it. r²SCAN at 500 eV (PAW, Γ point, dipole correction) then relaxed it for up to 12 steps, towards 0.12 eV/Å. Atoms tagged 0 stayed where the potentials put them, and those tagged 2 moved as one body. The undoped stacks' and crystalline oxides' values were calculated beforehand in the DFT code, with the same PAW files. A threshold shift is the vacuum step of a blank, which is the same stack with a layer of HfO₂, less this stack's.", "check_against_measurements": "This method missed its check: for six elements, differences between mean shifts were 0.32 V off, where 0.25 was allowed and predicting no change gives 0.44. That supports a large change's direction, and not its size. The other quantities are unchecked. No measured shift was compared for Ca. Measured with Ti alone, in other stacks: about +0.25 V for 1 nm of its oxide (Maeng et al., Applied Physics Letters 96, 082905, 2010).", "limits": "There is no silicon channel, gate metal or fixed charge, and the layer was put at the interface by hand. The potentials have no explicit long-range electrostatics. PET-MAD's energies favour large dipoles more than r²SCAN's do, so it probably exaggerates differences between layers. The slab's free faces can set its gap. The melt's height is fixed by an assumed volume for each oxide, which the added thickness mostly repeats.", "note": "This is one small glass. Its step scatters from glass to glass by 0.6 to 1.2 V, depending on the layer, so only the mean of many is a prediction. A state's shares are as the DFT code divides it among the atoms, and another division would give other shares.", "zero_of_the_shifts": "The blank only adds HfO₂ to HfO₂, which should shift nothing, yet its vacuum step lies 0.26 ± 0.05 V from that of the stack with no layer, for an unknown cause. So the zero of these shifts is unsure by about that much, and those from the blank were mostly more negative than the measured ones.", "threshold_shift_of_all_cells_V": {"mean": -0.563, "standard_error": 0.072, "cells": 128, "mean_from_the_stack_with_no_layer": -0.298}, "r2SCAN": {"vacuum_step_hafnia_less_silica_eV": -2.32, "slab_gap_eV": 3.287, "highest_filled_state_shares": {"O": 0.94, "Si": 0.04, "Hf": 0.0, "Ca": 0.02, "Ti": 0.0}, "lowest_empty_state_shares": {"O": 0.22, "Si": 0.01, "Hf": 0.03, "Ca": 0.01, "Ti": 0.72}, "threshold_shift_V": 0.955, "largest_force_left_eV_per_angstrom": 0.109, "dopants": {"Ca": {"effective_coordination_number": 4.73, "oxygen_bond_angstrom": 2.336, "share_of_its_oxygens_on_Si": 0.62, "share_of_its_oxygens_on_Hf": 0.42}, "Ti": {"effective_coordination_number": 3.83, "oxygen_bond_angstrom": 1.837, "share_of_its_oxygens_on_Si": 0.44, "share_of_its_oxygens_on_Hf": 0.44}}, "Si_O_Si_bridges": 41, "oxygens_on_one_Si": 14, "O_O_bonds": 0}, "structure_from_the_learned_potentials": {"cell_angstrom": [10.5, 10.5, 29.0], "elements": "O O O O O Si Si O Si Si Si Si O O O O O O Si O O O Si O Si Si O Si Si O O O O O O Si O O O O Si O O O O Si Si Si O O O Si Si Si O O O O O O O Si O O O Si O O Si Si O O Hf O O O Hf Hf O O O O Hf O O Hf O O Hf O Hf O O O Hf O O O O O Hf Hf O O O O O O O Hf O O O O O O O Hf Hf Hf Hf O O O O O Hf O O Hf Hf O O Hf Hf O O Hf Hf O Hf Hf O O Ca O O O O Ca O O O Ca Ti O Ca O Ca O Ca Ti", "tags": "000111011101001011000011101100111010001100010100101011000010011110001111122112112121112111222211122221122222211211121122211122222212112112111221111111111111111111", "positions_angstrom": [[0.65, 7.372, 8.841], [7.923, 1.244, 9.069], [8.606, 9.774, 6.056], [9.744, 4.187, 15.144], [2.47, 0.345, 11.585], [7.298, 7.124, 10.219], [7.054, 9.508, 6.499], [3.594, 7.193, 10.983], [7.694, 2.849, 9.386], [4.757, 7.85, 11.881], [3.577, 5.791, 7.431], [3.732, 0.267, 12.617], [9.646, 9.429, 8.364], [1.666, 3.479, 5.504], [8.303, 8.348, 10.326], [0.365, 2.667, 7.602], [9.725, 5.766, 10.189], [1.543, 5.824, 10.997], [6.63, 6.561, 7.234], [2.725, 1.775, 7.126], [2.504, 6.864, 6.832], [7.392, 6.573, 8.679], [8.829, 4.917, 11.193], [1.165, 2.53, 11.004], [4.97, 1.971, 10.647], [6.426, 0.661, 8.807], [5.577, 0.517, 10.145], [10.122, 5.382, 13.999], [10.016, 9.482, 6.796], [9.395, 3.806, 5.732], [8.63, 3.393, 10.61], [9.485, 4.609, 12.636], [5.98, 7.778, 10.844], [0.58, 0.2, 6.613], [4.669, 1.623, 12.242], [1.262, 1.297, 7.616], [8.175, 3.65, 8.045], [7.003, 2.709, 5.805], [6.174, 2.981, 10.086], [3.802, 4.547, 11.337], [0.353, 3.848, 6.456], [1.536, 0.612, 9.044], [5.041, 6.431, 7.523], [0.806, 2.259, 13.939], [3.737, 4.37, 6.686], [0.459, 6.804, 10.324], [5.783, 1.675, 6.114], [3.136, 2.977, 6.12], [9.081, 6.499, 14.499], [4.432, 2.27, 5.387], [3.367, 0.268, 14.194], [7.929, 3.869, 6.458], [3.115, 5.689, 10.502], [2.119, 1.419, 10.379], [6.676, 9.743, 8.072], [6.801, 7.912, 6.329], [5.627, 1.62, 7.749], [6.175, 0.134, 5.673], [3.612, 7.638, 15.986], [0.434, 5.36, 7.072], [0.163, 8.031, 6.379], [9.635, 9.252, 10.054], [9.603, 0.079, 10.892], [3.72, 2.555, 16.131], [0.17, 8.251, 10.972], [0.928, 6.899, 7.285], [2.892, 5.455, 8.863], [7.207, 5.324, 6.347], [10.062, 2.625, 14.862], [4.991, 3.553, 16.198], [3.539, 2.124, 9.924], [5.084, 7.174, 13.368], [10.323, 2.575, 18.265], [1.521, 0.15, 21.6], [10.265, 8.255, 23.61], [1.508, 3.678, 17.969], [6.73, 7.796, 18.131], [3.268, 1.567, 22.083], [9.734, 9.847, 15.309], [10.244, 1.274, 19.82], [6.769, 0.197, 23.554], [6.442, 2.804, 16.163], [10.266, 6.815, 22.086], [6.758, 9.228, 19.669], [5.004, 6.53, 18.009], [8.514, 5.132, 19.491], [5.016, 7.93, 21.796], [5.066, 9.095, 17.778], [1.558, 10.338, 19.436], [5.041, 1.275, 18.049], [5.017, 9.403, 23.185], [8.528, 5.401, 21.6], [3.267, 0.197, 23.556], [8.514, 7.927, 21.798], [3.212, 2.518, 18.274], [3.254, 1.256, 19.939], [8.304, 1.066, 17.8], [6.763, 8.256, 23.613], [5.017, 2.681, 21.793], [6.769, 5.446, 23.555], [5.017, 4.152, 23.183], [1.539, 5.145, 19.478], [8.735, 1.828, 14.343], [10.27, 5.446, 23.56], [3.267, 5.448, 23.558], [3.268, 8.257, 23.61], [8.528, 0.15, 21.6], [1.52, 5.4, 21.601], [10.269, 0.195, 23.558], [10.286, 7.788, 18.302], [1.485, 6.499, 17.979], [8.518, 2.678, 21.798], [3.258, 6.544, 19.895], [8.547, 8.891, 17.89], [3.272, 9.219, 19.574], [1.517, 7.928, 21.799], [6.795, 6.563, 19.877], [3.236, 7.757, 18.06], [3.266, 6.818, 22.085], [6.765, 6.817, 22.086], [1.518, 9.402, 23.185], [10.286, 9.244, 19.718], [8.537, 3.662, 17.914], [1.686, 1.144, 17.891], [5.022, 0.154, 21.6], [10.269, 3.006, 23.607], [8.518, 9.401, 23.185], [6.766, 3.007, 23.609], [1.52, 2.678, 21.796], [1.52, 4.152, 23.185], [8.49, 10.317, 19.46], [3.27, 3.006, 23.61], [6.736, 4.02, 19.671], [4.99, 5.217, 19.517], [6.766, 1.568, 22.084], [10.231, 6.57, 19.927], [1.164, 5.511, 13.86], [8.521, 4.152, 23.184], [5.018, 10.342, 19.479], [6.836, 1.265, 19.937], [6.796, 2.518, 18.287], [10.269, 1.565, 22.083], [5.018, 5.403, 21.599], [3.294, 4.003, 19.706], [8.078, 8.42, 14.392], [4.978, 3.865, 17.851], [5.04, 4.917, 15.35], [7.493, 5.822, 11.23], [10.261, 4.053, 19.729], [9.829, 1.81, 12.01], [10.265, 1.902, 16.308], [4.526, 9.398, 12.275], [6.572, 7.287, 15.936], [1.422, 0.393, 15.44], [4.941, 6.799, 15.169], [1.448, 8.986, 17.781], [4.975, 0.33, 15.869], [7.05, 10.247, 15.353], [7.862, 5.173, 16.003], [8.54, 6.384, 17.874], [2.12, 3.884, 12.64], [8.555, 0.559, 15.807]]}, "structure_after_r2SCAN": {"cell_angstrom": [10.5, 10.5, 29.0], "elements": "O O O O O Si Si O Si Si Si Si O O O O O O Si O O O Si O Si Si O Si Si O O O O O O Si O O O O Si O O O O Si Si Si O O O Si Si Si O O O O O O O Si O O O Si O O Si Si O O Hf O O O Hf Hf O O O O Hf O O Hf O O Hf O Hf O O O Hf O O O O O Hf Hf O O O O O O O Hf O O O O O O O Hf Hf Hf Hf O O O O O Hf O O Hf Hf O O Hf Hf O O Hf Hf O Hf Hf O O Ca O O O O Ca O O O Ca Ti O Ca O Ca O Ca Ti", "tags": "000111011101001011000011101100111010001100010100101011000010011110001111122112112121112111222211122221122222211211121122211122222212112112111221111111111111111111", "positions_angstrom": [[0.65, 7.372, 8.841], [7.923, 1.244, 9.069], [8.606, 9.774, 6.056], [9.767, 4.314, 15.008], [2.379, 0.448, 11.532], [7.263, 7.176, 10.178], [7.054, 9.508, 6.499], [3.46, 7.304, 10.845], [7.672, 2.859, 9.369], [4.67, 7.954, 11.67], [3.577, 5.791, 7.431], [3.658, 0.324, 12.511], [9.646, 9.429, 8.364], [1.666, 3.479, 5.504], [8.239, 8.415, 10.359], [0.365, 2.667, 7.602], [9.682, 5.776, 10.09], [1.506, 5.812, 10.977], [6.63, 6.561, 7.234], [2.725, 1.775, 7.126], [2.504, 6.864, 6.832], [7.392, 6.573, 8.679], [8.8, 4.981, 11.144], [1.164, 2.66, 10.85], [4.964, 1.999, 10.612], [6.426, 0.661, 8.807], [5.58, 0.543, 10.148], [10.198, 5.527, 13.894], [10.016, 9.482, 6.796], [9.395, 3.806, 5.732], [8.566, 3.452, 10.604], [9.551, 4.734, 12.548], [5.873, 7.813, 10.624], [0.58, 0.2, 6.613], [4.62, 1.673, 12.204], [1.262, 1.297, 7.616], [8.175, 3.65, 8.045], [7.003, 2.709, 5.805], [6.155, 3.013, 10.057], [3.826, 4.671, 11.336], [0.353, 3.848, 6.456], [1.536, 0.612, 9.044], [5.041, 6.431, 7.523], [0.769, 2.373, 13.717], [3.737, 4.37, 6.686], [0.426, 6.788, 10.3], [5.783, 1.675, 6.114], [3.136, 2.977, 6.12], [9.145, 6.663, 14.325], [4.432, 2.27, 5.387], [3.259, 0.27, 14.065], [7.929, 3.869, 6.458], [3.082, 5.748, 10.471], [2.108, 1.507, 10.305], [6.676, 9.743, 8.072], [6.801, 7.912, 6.329], [5.627, 1.62, 7.749], [6.175, 0.134, 5.673], [3.487, 7.728, 15.577], [0.434, 5.36, 7.072], [0.163, 8.031, 6.379], [9.62, 9.246, 10.038], [9.622, 0.072, 10.868], [3.614, 2.743, 15.694], [0.106, 8.212, 10.981], [0.928, 6.899, 7.285], [2.892, 5.455, 8.863], [7.207, 5.324, 6.347], [10.005, 2.763, 14.591], [4.95, 3.636, 15.762], [3.549, 2.167, 9.874], [5.077, 7.246, 13.106], [10.241, 2.705, 17.862], [1.409, 0.24, 21.138], [10.153, 8.346, 23.148], [1.401, 3.796, 17.535], [6.628, 7.901, 17.686], [3.156, 1.657, 21.622], [9.595, 9.982, 14.866], [10.122, 1.368, 19.369], [6.658, 0.287, 23.093], [6.338, 2.778, 15.739], [10.154, 6.905, 21.625], [6.641, 9.324, 19.234], [4.898, 6.624, 17.525], [8.401, 5.22, 19.045], [4.905, 8.02, 21.335], [4.976, 9.211, 17.332], [1.444, 10.44, 18.976], [4.91, 1.382, 17.635], [4.906, 9.493, 22.723], [8.416, 5.492, 21.139], [3.155, 0.288, 23.095], [8.402, 8.018, 21.337], [3.113, 2.634, 17.811], [3.135, 1.361, 19.494], [8.085, 1.096, 17.34], [6.652, 8.346, 23.151], [4.905, 2.771, 21.331], [6.657, 5.536, 23.094], [4.906, 4.243, 22.722], [1.443, 5.259, 19.021], [8.66, 2.061, 13.979], [10.158, 5.537, 23.098], [3.156, 5.538, 23.096], [3.156, 8.348, 23.149], [8.417, 0.24, 21.139], [1.408, 5.49, 21.139], [10.158, 0.286, 23.096], [10.165, 7.883, 17.833], [1.378, 6.614, 17.534], [8.406, 2.769, 21.336], [3.16, 6.645, 19.436], [8.43, 8.976, 17.452], [3.147, 9.319, 19.103], [1.405, 8.018, 21.338], [6.676, 6.658, 19.426], [3.11, 7.86, 17.589], [3.154, 6.908, 21.624], [6.653, 6.907, 21.625], [1.406, 9.493, 22.724], [10.182, 9.337, 19.245], [8.427, 3.726, 17.518], [1.597, 1.26, 17.456], [4.91, 0.244, 21.138], [10.158, 3.096, 23.146], [8.406, 9.492, 22.724], [6.654, 3.097, 23.148], [1.408, 2.768, 21.334], [1.408, 4.242, 22.723], [8.366, 10.398, 19.001], [3.158, 3.096, 23.148], [6.628, 4.115, 19.263], [4.9, 5.321, 19.052], [6.655, 1.659, 21.623], [10.121, 6.679, 19.466], [1.242, 5.635, 13.805], [8.409, 4.242, 22.723], [4.897, 10.435, 19.032], [6.722, 1.357, 19.504], [6.686, 2.604, 17.872], [10.157, 1.655, 21.622], [4.907, 5.493, 21.137], [3.208, 4.113, 19.234], [8.043, 8.521, 13.896], [4.945, 3.962, 17.411], [5.148, 5.014, 14.964], [7.488, 5.926, 11.256], [10.166, 4.172, 19.312], [9.844, 1.884, 11.822], [10.11, 1.93, 15.981], [4.465, 9.485, 12.11], [6.53, 7.439, 15.551], [1.267, 0.334, 15.174], [4.889, 6.901, 14.875], [1.32, 9.115, 17.282], [4.964, 0.449, 15.494], [6.963, 10.335, 14.806], [7.75, 5.284, 15.563], [8.42, 6.462, 17.44], [2.11, 3.959, 12.56], [8.406, 0.692, 15.345]]}, "run_times": ["melt and quench of 2 cells with the learned potential PET-MAD, 64 runs (162 atoms): 3,599 to 6,695 s each on 4 vCPUs (AMD EPYC, Intel Xeon).", "r²SCAN relaxation, 128 runs (162 atoms): 122 to 796 s each on 16 vCPUs (AMD EPYC, Intel Xeon).", "HSE06 single point, 4 runs (162 atoms): 448 to 781 s each on 16 vCPUs (AMD EPYC, Intel Xeon)."]}